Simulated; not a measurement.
{"material": "amorphous Sc₀.₆Ga₀.₄O₁.₅ on 4H-SiC", "family": "amorphous insulators on GaN and silicon carbide", "design": {"channel": "4H-SiC", "host": "Sc", "guest": "Ga", "share": 0.4, "nitrogen": 0}, "what": "one periodic stack of amorphous Sc₀.₆Ga₀.₄O₁.₅ and 4H-SiC(0001), with two interfaces", "formula": "Ga17Sc25C120H24O75Si120", "method": "Quenched from the melt with the learned potential PET-MAD, and partly relaxed in r²SCAN with the channel's inner planes held. The barriers use this stack's line-up, HSE06 edges for the channel, and dielectric-dependent PBE0 edges for the vibrating glass. The channel is two mirrored halves, whose backs are capped with hydrogen and face each other across a gap.", "check_against_measurements": {"summary": "Barriers for holes were compared with 18 photoemission values from three groups, mostly of simple oxides on GaN. A change of insulator within one group's values was 0.63 eV off, against 1.03 eV for predicting no change, but among the metal oxides alone it was hardly better than predicting no change. Barriers for electrons failed the same check (1.6 eV off, no better than no change), and oxynitrides, the interface's own dipole and the other properties are unchecked.", "properties": {"barrier for holes": {"bar": "missed, with an error in a change of 0.63 eV, where 0.5 was allowed and predicting no change gives 1.03", "least_change_taken_as_resolved": "0.65 eV"}}, "failed": {"barrier for electrons": "an error in a change of 1.63 eV, against a bar of 0.50 and 1.60 for predicting no change"}}, "known_limit": "Against 12 measured cases on GaN and SiC, ten of this method's conduction edges were within about 0.8 eV, as often high as low. MgO's was about 3 eV too low, and that of an oxide of Al and Ti 1.5 eV too high. So a change in the barrier for electrons between insulators was no better than predicting none.", "caveats": ["By our own rule, a cell is partly crystallised if its cations' strongest Bragg peak is over half a perfect crystal's. Glassy ones have 0.15 to 0.4 of it, and some lie between.", "The hybrid's gaps of these glasses can miss those of real films by about 2 eV either way. Silica's is 9.9 eV against a measured 8.9 (Afanas'ev and Stesmans, 2000), and MgO's barriers on GaN are 2.3 eV for holes and 0.1 for electrons, against a measured 1.2 and 2.8 (Supardan and colleagues, 2019)."], "quench_ps": 14.1, "partly_crystallised": false, "strongest_bragg_peak_of_the_cations": 0.363, "barriers_ev": {"electrons": 0.112, "holes": 2.185}, "r2scan_gap_at_one_k_point_ev": 2.466, "largest_force_left_ev_angstrom": 0.085, "structure_from_learned_potential": {"lattice_angstrom": [[9.228, 5.328, 0.0], [-9.228, 5.328, 0.0], [0.0, 0.0, 46.182]], "sites_fractional": [["Si", 0.0026, 0.502, 0.5919], ["Si", 0.1693, 0.8358, 0.5937], ["Si", 0.0014, 0.9991, 0.5932], ["Si", 0.169, 0.3365, 0.592], ["Si", 0.3364, 0.6694, 0.5929], ["Si", 0.3373, 0.1679, 0.5935], ["Si", 0.5027, 0.5003, 0.5942], ["Si", 0.6666, 0.8313, 0.5941], ["Si", 0.5017, 0.9994, 0.5949], ["Si", 0.6725, 0.3351, 0.5945], ["Si", 0.8369, 0.6654, 0.5944], ["Si", 0.8356, 0.1663, 0.5942], ["C", 0.17, 0.6699, 0.5796], ["C", 0.3361, 0.0012, 0.5801], ["C", 0.1689, 0.1677, 0.5804], ["C", 0.3362, 0.5021, 0.5796], ["C", 0.5023, 0.8345, 0.5801], ["C", 0.5036, 0.3334, 0.5803], ["C", 0.6697, 0.6667, 0.5806], ["C", 0.8345, 0.9984, 0.5801], ["C", 0.6681, 0.1664, 0.5809], ["C", 0.8353, 0.5002, 0.5795], ["C", 0.002, 0.8336, 0.58], ["C", 0.0013, 0.3335, 0.5793], ["Si", 0.1673, 0.6676, 0.5388], ["Si", 0.334, 0.0003, 0.5392], ["Si", 0.167, 0.1667, 0.539], ["Si", 0.334, 0.5006, 0.5388], ["Si", 0.5005, 0.8337, 0.5391], ["Si", 0.5008, 0.3333, 0.5393], ["Si", 0.6673, 0.6667, 0.5394], ["Si", 0.8332, 0.9994, 0.5392], ["Si", 0.6666, 0.1665, 0.5396], ["Si", 0.8331, 0.4999, 0.5389], ["Si", 0.0, 0.8332, 0.5391], ["Si", 0.9998, 0.333, 0.5387], ["C", 0.1667, 0.5, 0.5254], ["C", 0.3333, 0.8333, 0.5254], ["C", 0.1667, 1.0, 0.5254], ["C", 0.3333, 0.3333, 0.5254], ["C", 0.5, 0.6667, 0.5254], ["C", 0.5, 0.1667, 0.5254], ["C", 0.6667, 0.5, 0.5254], ["C", 0.8333, 0.8333, 0.5254], ["C", 0.6667, 1.0, 0.5254], ["C", 0.8333, 0.3333, 0.5254], ["C", 0.0, 0.6667, 0.5254], ["C", 0.0, 0.1667, 0.5254], ["Si", 0.1667, 0.5, 0.4844], ["Si", 0.3333, 0.8333, 0.4844], ["Si", 0.1667, 1.0, 0.4844], ["Si", 0.3333, 0.3333, 0.4844], ["Si", 0.5, 0.6667, 0.4844], ["Si", 0.5, 0.1667, 0.4844], ["Si", 0.6667, 0.5, 0.4844], ["Si", 0.8333, 0.8333, 0.4844], ["Si", 0.6667, 1.0, 0.4844], ["Si", 0.8333, 0.3333, 0.4844], ["Si", 0.0, 0.6667, 0.4844], ["Si", 0.0, 0.1667, 0.4844], ["C", 0.1667, 0.6667, 0.4707], ["C", 0.3333, 0.0, 0.4707], ["C", 0.1667, 0.1667, 0.4707], ["C", 0.3333, 0.5, 0.4707], ["C", 0.5, 0.8333, 0.4707], ["C", 0.5, 0.3333, 0.4707], ["C", 0.6667, 0.6667, 0.4707], ["C", 0.8333, 0.0, 0.4707], ["C", 0.6667, 0.1667, 0.4707], ["C", 0.8333, 0.5, 0.4707], ["C", 0.0, 0.8333, 0.4707], ["C", 0.0, 0.3333, 0.4707], ["Si", 0.1667, 0.6667, 0.4298], ["Si", 0.3333, 0.0, 0.4298], ["Si", 0.1667, 0.1667, 0.4298], ["Si", 0.3333, 0.5, 0.4298], ["Si", 0.5, 0.8333, 0.4298], ["Si", 0.5, 0.3333, 0.4298], ["Si", 0.6667, 0.6667, 0.4298], ["Si", 0.8333, 0.0, 0.4298], ["Si", 0.6667, 0.1667, 0.4298], ["Si", 0.8333, 0.5, 0.4298], ["Si", 0.0, 0.8333, 0.4298], ["Si", 0.0, 0.3333, 0.4298], ["C", 1.0, 0.5, 0.4163], ["C", 0.1667, 0.8333, 0.4163], ["C", 0.0, 0.0, 0.4163], ["C", 0.1667, 0.3333, 0.4163], ["C", 0.3333, 0.6667, 0.4163], ["C", 0.3333, 0.1667, 0.4163], ["C", 0.5, 0.5, 0.4163], ["C", 0.6667, 0.8333, 0.4163], ["C", 0.5, 1.0, 0.4163], ["C", 0.6667, 0.3333, 0.4163], ["C", 0.8333, 0.6667, 0.4163], ["C", 0.8333, 0.1667, 0.4163], ["Si", 1.0, 0.5, 0.3753], ["Si", 0.1667, 0.8333, 0.3753], ["Si", 0.0, 0.0, 0.3753], ["Si", 0.1667, 0.3333, 0.3753], ["Si", 0.3333, 0.6667, 0.3753], ["Si", 0.3333, 0.1667, 0.3753], ["Si", 0.5, 0.5, 0.3753], ["Si", 0.6667, 0.8333, 0.3753], ["Si", 0.5, 1.0, 0.3753], ["Si", 0.6667, 0.3333, 0.3753], ["Si", 0.8333, 0.6667, 0.3753], ["Si", 0.8333, 0.1667, 0.3753], ["C", 0.1667, 0.6667, 0.3617], ["C", 0.3333, 0.0, 0.3617], ["C", 0.1667, 0.1667, 0.3617], ["C", 0.3333, 0.5, 0.3617], ["C", 0.5, 0.8333, 0.3617], ["C", 0.5, 0.3333, 0.3617], ["C", 0.6667, 0.6667, 0.3617], ["C", 0.8333, 0.0, 0.3617], ["C", 0.6667, 0.1667, 0.3617], ["C", 0.8333, 0.5, 0.3617], ["C", 0.0, 0.8333, 0.3617], ["C", 0.0, 0.3333, 0.3617], ["H", 0.1667, 0.6667, 0.3385], ["H", 0.3333, 0.0, 0.3385], ["H", 0.1667, 0.1667, 0.3385], ["H", 0.3333, 0.5, 0.3385], ["H", 0.5, 0.8333, 0.3385], ["H", 0.5, 0.3333, 0.3385], ["H", 0.6667, 0.6667, 0.3385], ["H", 0.8333, 0.0, 0.3385], ["H", 0.6667, 0.1667, 0.3385], ["H", 0.8333, 0.5, 0.3385], ["H", 0.0, 0.8333, 0.3385], ["H", 0.0, 0.3333, 0.3385], ["Si", 0.9964, 0.5004, 0.001], ["Si", 0.1656, 0.8332, 0.9993], ["Si", 0.9976, 0.0015, 0.0004], ["Si", 0.1646, 0.3388, 0.0003], ["Si", 0.3266, 0.665, 0.9995], ["Si", 0.3285, 0.17, 0.9992], ["Si", 0.4963, 0.5011, 0.9994], ["Si", 0.6649, 0.8375, 0.0002], ["Si", 0.4954, 0.9994, 0.9989], ["Si", 0.6607, 0.3339, 0.9992], ["Si", 0.8316, 0.6683, 0.0008], ["Si", 0.8333, 0.17, 0.0005], ["C", 0.1628, 0.6672, 0.0143], ["C", 0.3319, 0.0024, 0.0125], ["C", 0.1624, 0.1685, 0.0133], ["C", 0.3319, 0.5021, 0.0138], ["C", 0.497, 0.8343, 0.0126], ["C", 0.4965, 0.3342, 0.0136], ["C", 0.6649, 0.6698, 0.013], ["C", 0.8317, 0.0014, 0.014], ["C", 0.6625, 0.1666, 0.0125], ["C", 0.8285, 0.5001, 0.0135], ["C", 0.9991, 0.835, 0.0132], ["C", 0.9975, 0.3349, 0.0144], ["Si", 0.1661, 0.6668, 0.0546], ["Si", 0.3336, 0.0006, 0.054], ["Si", 0.166, 0.1671, 0.0544], ["Si", 0.3331, 0.5003, 0.0544], ["Si", 0.4995, 0.8336, 0.0542], ["Si", 0.4993, 0.3333, 0.0543], ["Si", 0.6662, 0.6672, 0.0543], ["Si", 0.8332, 0.0002, 0.0547], ["Si", 0.6654, 0.1664, 0.0541], ["Si", 0.8323, 0.5, 0.0545], ["Si", 0.0001, 0.8336, 0.0544], ["Si", 0.9998, 0.3336, 0.0548], ["C", 0.1667, 0.5, 0.068], ["C", 0.3333, 0.8333, 0.068], ["C", 0.1667, 1.0, 0.068], ["C", 0.3333, 0.3333, 0.068], ["C", 0.5, 0.6667, 0.068], ["C", 0.5, 0.1667, 0.068], ["C", 0.6667, 0.5, 0.068], ["C", 0.8333, 0.8333, 0.068], ["C", 0.6667, 1.0, 0.068], ["C", 0.8333, 0.3333, 0.068], ["C", 0.0, 0.6667, 0.068], ["C", 0.0, 0.1667, 0.068], ["Si", 0.1667, 0.5, 0.109], ["Si", 0.3333, 0.8333, 0.109], ["Si", 0.1667, 1.0, 0.109], ["Si", 0.3333, 0.3333, 0.109], ["Si", 0.5, 0.6667, 0.109], ["Si", 0.5, 0.1667, 0.109], ["Si", 0.6667, 0.5, 0.109], ["Si", 0.8333, 0.8333, 0.109], ["Si", 0.6667, 1.0, 0.109], ["Si", 0.8333, 0.3333, 0.109], ["Si", 0.0, 0.6667, 0.109], ["Si", 0.0, 0.1667, 0.109], ["C", 0.1667, 0.6667, 0.1227], ["C", 0.3333, 0.0, 0.1227], ["C", 0.1667, 0.1667, 0.1227], ["C", 0.3333, 0.5, 0.1227], ["C", 0.5, 0.8333, 0.1227], ["C", 0.5, 0.3333, 0.1227], ["C", 0.6667, 0.6667, 0.1227], ["C", 0.8333, 0.0, 0.1227], ["C", 0.6667, 0.1667, 0.1227], ["C", 0.8333, 0.5, 0.1227], ["C", 0.0, 0.8333, 0.1227], ["C", 0.0, 0.3333, 0.1227], ["Si", 0.1667, 0.6667, 0.1636], ["Si", 0.3333, 0.0, 0.1636], ["Si", 0.1667, 0.1667, 0.1636], ["Si", 0.3333, 0.5, 0.1636], ["Si", 0.5, 0.8333, 0.1636], ["Si", 0.5, 0.3333, 0.1636], ["Si", 0.6667, 0.6667, 0.1636], ["Si", 0.8333, 0.0, 0.1636], ["Si", 0.6667, 0.1667, 0.1636], ["Si", 0.8333, 0.5, 0.1636], ["Si", 0.0, 0.8333, 0.1636], ["Si", 0.0, 0.3333, 0.1636], ["C", 1.0, 0.5, 0.1771], ["C", 0.1667, 0.8333, 0.1771], ["C", 0.0, 0.0, 0.1771], ["C", 0.1667, 0.3333, 0.1771], ["C", 0.3333, 0.6667, 0.1771], ["C", 0.3333, 0.1667, 0.1771], ["C", 0.5, 0.5, 0.1771], ["C", 0.6667, 0.8333, 0.1771], ["C", 0.5, 1.0, 0.1771], ["C", 0.6667, 0.3333, 0.1771], ["C", 0.8333, 0.6667, 0.1771], ["C", 0.8333, 0.1667, 0.1771], ["Si", 1.0, 0.5, 0.2181], ["Si", 0.1667, 0.8333, 0.2181], ["Si", 0.0, 0.0, 0.2181], ["Si", 0.1667, 0.3333, 0.2181], ["Si", 0.3333, 0.6667, 0.2181], ["Si", 0.3333, 0.1667, 0.2181], ["Si", 0.5, 0.5, 0.2181], ["Si", 0.6667, 0.8333, 0.2181], ["Si", 0.5, 1.0, 0.2181], ["Si", 0.6667, 0.3333, 0.2181], ["Si", 0.8333, 0.6667, 0.2181], ["Si", 0.8333, 0.1667, 0.2181], ["C", 0.1667, 0.6667, 0.2317], ["C", 0.3333, 0.0, 0.2317], ["C", 0.1667, 0.1667, 0.2317], ["C", 0.3333, 0.5, 0.2317], ["C", 0.5, 0.8333, 0.2317], ["C", 0.5, 0.3333, 0.2317], ["C", 0.6667, 0.6667, 0.2317], ["C", 0.8333, 0.0, 0.2317], ["C", 0.6667, 0.1667, 0.2317], ["C", 0.8333, 0.5, 0.2317], ["C", 0.0, 0.8333, 0.2317], ["C", 0.0, 0.3333, 0.2317], ["H", 0.1667, 0.6667, 0.2549], ["H", 0.3333, 0.0, 0.2549], ["H", 0.1667, 0.1667, 0.2549], ["H", 0.3333, 0.5, 0.2549], ["H", 0.5, 0.8333, 0.2549], ["H", 0.5, 0.3333, 0.2549], ["H", 0.6667, 0.6667, 0.2549], ["H", 0.8333, 0.0, 0.2549], ["H", 0.6667, 0.1667, 0.2549], ["H", 0.8333, 0.5, 0.2549], ["H", 0.0, 0.8333, 0.2549], ["H", 0.0, 0.3333, 0.2549], ["Ga", 0.1755, 0.5048, 0.6463], ["Sc", 0.996, 0.8102, 0.6567], ["Sc", 0.2437, 0.3109, 0.819], ["O", 0.7864, 0.2853, 0.6918], ["Ga", 0.6784, 0.0281, 0.9449], ["O", 0.3078, 0.5878, 0.683], ["Sc", 0.1629, 0.5549, 0.768], ["Sc", 0.272, 0.3908, 0.8821], ["Ga", 0.6811, 0.6406, 0.8197], ["Sc", 0.2608, 0.0243, 0.7753], ["O", 0.6799, 0.8563, 0.9635], ["O", 0.0167, 0.6728, 0.6827], ["O", 0.1723, 0.3447, 0.6283], ["O", 0.729, 0.0291, 0.7877], ["O", 0.5032, 0.5156, 0.8053], ["O", 0.3158, 0.2343, 0.7822], ["Sc", 0.8648, 0.4682, 0.6627], ["O", 0.2746, 0.71, 0.9135], ["O", 0.6674, 0.9652, 0.6799], ["O", 0.4955, 0.9878, 0.9612], ["O", 0.7238, 0.695, 0.8582], ["O", 0.6599, 0.8325, 0.6297], ["O", 0.3355, 0.1671, 0.6297], ["O", 0.8467, 0.0099, 0.8538], ["Sc", 0.0005, 0.01, 0.7116], ["O", 0.0145, 0.0546, 0.9009], ["Ga", 0.3952, 0.9156, 0.7338], ["O", 0.2652, 0.731, 0.7425], ["Sc", 0.1109, 0.2078, 0.7614], ["O", 0.0927, 0.841, 0.7937], ["O", 0.0402, 0.8619, 0.8652], ["O", 0.3452, 0.058, 0.7339], ["O", 0.0971, 0.3407, 0.909], ["Sc", 0.3386, 0.9902, 0.6558], ["Sc", 0.8254, 0.0009, 0.6531], ["O", 0.1715, 0.8357, 0.9643], ["Ga", 0.8787, 0.8831, 0.876], ["O", 0.4505, 0.5448, 0.8953], ["Sc", 0.4998, 0.7778, 0.6636], ["O", 0.4971, 0.4992, 0.9645], ["O", 0.3333, 0.666, 0.6289], ["Ga", 0.6374, 0.6028, 0.893], ["O", 0.0996, 0.6467, 0.8498], ["Ga", 0.4069, 0.5027, 0.6999], ["O", 0.0627, 0.4614, 0.7328], ["O", 0.2984, 0.2484, 0.9119], ["O", 0.8498, 0.6264, 0.7543], ["Ga", 0.6151, 0.1162, 0.7778], ["O", 0.8397, 0.1598, 0.629], ["O", 0.8074, 0.5697, 0.8152], ["Ga", 0.831, 0.8337, 0.9471], ["Ga", 0.3145, 0.8628, 0.9387], ["Ga", 0.4291, 0.4344, 0.7699], ["O", 0.9905, 0.5659, 0.9124], ["Ga", 0.8585, 0.0173, 0.8144], ["O", 0.8212, 0.8278, 0.8034], ["Sc", 0.1601, 0.6344, 0.703], ["O", 0.9861, 0.4941, 0.9658], ["O", 0.0136, 0.5061, 0.6271], ["O", 0.9898, 0.9967, 0.9638], ["O", 0.0463, 0.4494, 0.6763], ["O", 0.7231, 0.0683, 0.9083], ["Ga", 0.7463, 0.9769, 0.7493], ["O", 0.9202, 0.1334, 0.7367], ["Sc", 0.8965, 0.1783, 0.8845], ["Sc", 0.5427, 0.3744, 0.6556], ["O", 0.8341, 0.6757, 0.9644], ["O", 0.2457, 0.4273, 0.7755], ["Sc", 0.0014, 0.7347, 0.8287], ["O", 0.6923, 0.3046, 0.773], ["Sc", 0.8297, 0.5065, 0.9392], ["O", 0.4878, 0.987, 0.6304], ["O", 0.2629, 0.9454, 0.9069], ["O", 0.9988, 0.1487, 0.6792], ["Sc", 0.2021, 0.0675, 0.8847], ["O", 0.1588, 0.3484, 0.965], ["O", 0.3194, 0.1809, 0.9642], ["O", 0.7064, 0.4993, 0.6823], ["O", 0.8935, 0.3046, 0.855], ["O", 0.0644, 0.9892, 0.7537], ["O", 0.4251, 0.9869, 0.7816], ["Sc", 0.4807, 0.3472, 0.9391], ["O", 0.3099, 0.6622, 0.9649], ["Sc", 0.1306, 0.7326, 0.8897], ["O", 0.3542, 0.3345, 0.6788], ["Sc", 0.7292, 0.658, 0.7096], ["O", 0.2694, 0.2278, 0.8547], ["Ga", 0.3255, 0.1695, 0.7052], ["O", 0.1726, 0.0205, 0.6801], ["O", 0.0409, 0.16, 0.8038], ["Sc", 0.1244, 0.1888, 0.9373], ["O", 0.6862, 0.3479, 0.6302], ["O", 0.0052, 0.0003, 0.6296], ["O", 0.786, 0.7794, 0.91], ["O", 0.5733, 0.6698, 0.6884], ["O", 0.4747, 0.1734, 0.6806], ["Ga", 0.9208, 0.8116, 0.7696], ["Sc", 0.1718, 0.1851, 0.6537], ["O", 0.202, 0.4393, 0.843], ["Sc", 0.6112, 0.1022, 0.6938], ["O", 0.8318, 0.1669, 0.9653], ["Ga", 0.0379, 0.4577, 0.8375], ["O", 0.0057, 0.499, 0.7975], ["O", 0.1718, 0.8473, 0.6295], ["O", 0.4995, 0.4963, 0.734], ["O", 0.6559, 0.3403, 0.9636], ["O", 0.6026, 0.0211, 0.7369], ["O", 0.5022, 0.4954, 0.6289], ["O", 0.7863, 0.8355, 0.7405], ["O", 0.872, 0.8456, 0.6847], ["Ga", 0.8305, 0.486, 0.7815], ["O", 0.6611, 0.4664, 0.9129], ["Sc", 0.1466, 0.522, 0.9365], ["Sc", 0.9629, 0.2902, 0.7049], ["O", 0.3813, 0.8796, 0.69], ["O", 0.8541, 0.6641, 0.6294], ["O", 0.2005, 0.2208, 0.7233]]}, "structure_after_r2scan": {"lattice_angstrom": [[9.228, 5.328, 0.0], [-9.228, 5.328, 0.0], [0.0, 0.0, 46.182]], "sites_fractional": [["Si", 0.0025, 0.5006, 0.5921], ["Si", 0.1689, 0.8341, 0.5933], ["Si", 0.0009, 0.9971, 0.5931], ["Si", 0.1687, 0.3348, 0.5921], ["Si", 0.3358, 0.6675, 0.5929], ["Si", 0.3378, 0.1663, 0.5934], ["Si", 0.5022, 0.499, 0.5942], ["Si", 0.666, 0.8296, 0.5939], ["Si", 0.5019, 0.998, 0.5945], ["Si", 0.6727, 0.3338, 0.5942], ["Si", 0.8362, 0.6642, 0.594], ["Si", 0.8356, 0.1656, 0.594], ["C", 0.1696, 0.6683, 0.5797], ["C", 0.3361, 0.9999, 0.58], ["C", 0.1689, 0.1663, 0.5806], ["C", 0.3358, 0.5006, 0.5797], ["C", 0.5018, 0.8328, 0.5801], ["C", 0.5036, 0.3325, 0.5804], ["C", 0.669, 0.6653, 0.5805], ["C", 0.8343, 0.9975, 0.5803], ["C", 0.6683, 0.1653, 0.5808], ["C", 0.8356, 0.4991, 0.5795], ["C", 0.0018, 0.8324, 0.5798], ["C", 0.0014, 0.3325, 0.5794], ["Si", 0.1673, 0.6672, 0.5388], ["Si", 0.334, 0.0, 0.5391], ["Si", 0.167, 0.1665, 0.539], ["Si", 0.334, 0.5004, 0.5389], ["Si", 0.5002, 0.8333, 0.5391], ["Si", 0.5009, 0.3331, 0.5393], ["Si", 0.6671, 0.6664, 0.5394], ["Si", 0.8332, 0.9992, 0.5392], ["Si", 0.6666, 0.1663, 0.5395], ["Si", 0.8333, 0.4997, 0.5389], ["Si", 0.0, 0.833, 0.539], ["Si", 0.9998, 0.3329, 0.5388], ["C", 0.1667, 0.5, 0.5254], ["C", 0.3333, 0.8333, 0.5254], ["C", 0.1667, 1.0, 0.5254], ["C", 0.3333, 0.3333, 0.5254], ["C", 0.5, 0.6667, 0.5254], ["C", 0.5, 0.1667, 0.5254], ["C", 0.6667, 0.5, 0.5254], ["C", 0.8333, 0.8333, 0.5254], ["C", 0.6667, 1.0, 0.5254], ["C", 0.8333, 0.3333, 0.5254], ["C", 0.0, 0.6667, 0.5254], ["C", 0.0, 0.1667, 0.5254], ["Si", 0.1667, 0.5, 0.4844], ["Si", 0.3333, 0.8333, 0.4844], ["Si", 0.1667, 1.0, 0.4844], ["Si", 0.3333, 0.3333, 0.4844], ["Si", 0.5, 0.6667, 0.4844], ["Si", 0.5, 0.1667, 0.4844], ["Si", 0.6667, 0.5, 0.4844], ["Si", 0.8333, 0.8333, 0.4844], ["Si", 0.6667, 1.0, 0.4844], ["Si", 0.8333, 0.3333, 0.4844], ["Si", 0.0, 0.6667, 0.4844], ["Si", 0.0, 0.1667, 0.4844], ["C", 0.1667, 0.6667, 0.4707], ["C", 0.3333, 0.0, 0.4707], ["C", 0.1667, 0.1667, 0.4707], ["C", 0.3333, 0.5, 0.4707], ["C", 0.5, 0.8333, 0.4707], ["C", 0.5, 0.3333, 0.4707], ["C", 0.6667, 0.6667, 0.4707], ["C", 0.8333, 0.0, 0.4707], ["C", 0.6667, 0.1667, 0.4707], ["C", 0.8333, 0.5, 0.4707], ["C", 0.0, 0.8333, 0.4707], ["C", 0.0, 0.3333, 0.4707], ["Si", 0.1667, 0.6667, 0.4298], ["Si", 0.3333, 0.0, 0.4298], ["Si", 0.1667, 0.1667, 0.4298], ["Si", 0.3333, 0.5, 0.4298], ["Si", 0.5, 0.8333, 0.4298], ["Si", 0.5, 0.3333, 0.4298], ["Si", 0.6667, 0.6667, 0.4298], ["Si", 0.8333, 0.0, 0.4298], ["Si", 0.6667, 0.1667, 0.4298], ["Si", 0.8333, 0.5, 0.4298], ["Si", 0.0, 0.8333, 0.4298], ["Si", 0.0, 0.3333, 0.4298], ["C", 1.0, 0.5, 0.4163], ["C", 0.1667, 0.8333, 0.4163], ["C", 0.0, 0.0, 0.4163], ["C", 0.1667, 0.3333, 0.4163], ["C", 0.3333, 0.6667, 0.4163], ["C", 0.3333, 0.1667, 0.4163], ["C", 0.5, 0.5, 0.4163], ["C", 0.6667, 0.8333, 0.4163], ["C", 0.5, 1.0, 0.4163], ["C", 0.6667, 0.3333, 0.4163], ["C", 0.8333, 0.6667, 0.4163], ["C", 0.8333, 0.1667, 0.4163], ["Si", 1.0, 0.5, 0.3753], ["Si", 0.1667, 0.8333, 0.3753], ["Si", 0.0, 0.0, 0.3753], ["Si", 0.1667, 0.3333, 0.3753], ["Si", 0.3333, 0.6667, 0.3753], ["Si", 0.3333, 0.1667, 0.3753], ["Si", 0.5, 0.5, 0.3753], ["Si", 0.6667, 0.8333, 0.3753], ["Si", 0.5, 1.0, 0.3753], ["Si", 0.6667, 0.3333, 0.3753], ["Si", 0.8333, 0.6667, 0.3753], ["Si", 0.8333, 0.1667, 0.3753], ["C", 0.1667, 0.6667, 0.3617], ["C", 0.3333, 0.0, 0.3617], ["C", 0.1667, 0.1667, 0.3617], ["C", 0.3333, 0.5, 0.3617], ["C", 0.5, 0.8333, 0.3617], ["C", 0.5, 0.3333, 0.3617], ["C", 0.6667, 0.6667, 0.3617], ["C", 0.8333, 0.0, 0.3617], ["C", 0.6667, 0.1667, 0.3617], ["C", 0.8333, 0.5, 0.3617], ["C", 0.0, 0.8333, 0.3617], ["C", 0.0, 0.3333, 0.3617], ["H", 0.1667, 0.6667, 0.3385], ["H", 0.3333, 0.0, 0.3385], ["H", 0.1667, 0.1667, 0.3385], ["H", 0.3333, 0.5, 0.3385], ["H", 0.5, 0.8333, 0.3385], ["H", 0.5, 0.3333, 0.3385], ["H", 0.6667, 0.6667, 0.3385], ["H", 0.8333, 0.0, 0.3385], ["H", 0.6667, 0.1667, 0.3385], ["H", 0.8333, 0.5, 0.3385], ["H", 0.0, 0.8333, 0.3385], ["H", 0.0, 0.3333, 0.3385], ["Si", 0.9971, 0.4992, 0.0012], ["Si", 0.1656, 0.8318, 0.999], ["Si", 0.9973, 0.0001, 0.0004], ["Si", 0.1646, 0.3374, 0.0002], ["Si", 0.3271, 0.665, 0.9996], ["Si", 0.3284, 0.168, 0.9994], ["Si", 0.4966, 0.4999, 0.9991], ["Si", 0.6653, 0.8355, 0.0003], ["Si", 0.4966, 0.9981, 0.9989], ["Si", 0.6617, 0.3322, 0.9996], ["Si", 0.832, 0.667, 0.0009], ["Si", 0.8332, 0.1688, 0.0005], ["C", 0.1632, 0.6664, 0.0143], ["C", 0.3321, 0.001, 0.0123], ["C", 0.1625, 0.1674, 0.0132], ["C", 0.3321, 0.5015, 0.0134], ["C", 0.4974, 0.8329, 0.0127], ["C", 0.4967, 0.3331, 0.0135], ["C", 0.6649, 0.6681, 0.0129], ["C", 0.8317, 0.0004, 0.0139], ["C", 0.6631, 0.1655, 0.0127], ["C", 0.8294, 0.4993, 0.0135], ["C", 0.9994, 0.834, 0.0131], ["C", 0.998, 0.3338, 0.0143], ["Si", 0.166, 0.6666, 0.0546], ["Si", 0.3336, 0.0003, 0.0539], ["Si", 0.1658, 0.1668, 0.0543], ["Si", 0.3331, 0.5001, 0.0543], ["Si", 0.4995, 0.8332, 0.0542], ["Si", 0.4993, 0.3331, 0.0542], ["Si", 0.6661, 0.6668, 0.0543], ["Si", 0.8332, 0.0, 0.0546], ["Si", 0.6653, 0.1661, 0.0541], ["Si", 0.8324, 0.4998, 0.0545], ["Si", 0.0002, 0.8334, 0.0543], ["Si", 0.9998, 0.3333, 0.0548], ["C", 0.1667, 0.5, 0.068], ["C", 0.3333, 0.8333, 0.068], ["C", 0.1667, 1.0, 0.068], ["C", 0.3333, 0.3333, 0.068], ["C", 0.5, 0.6667, 0.068], ["C", 0.5, 0.1667, 0.068], ["C", 0.6667, 0.5, 0.068], ["C", 0.8333, 0.8333, 0.068], ["C", 0.6667, 1.0, 0.068], ["C", 0.8333, 0.3333, 0.068], ["C", 0.0, 0.6667, 0.068], ["C", 0.0, 0.1667, 0.068], ["Si", 0.1667, 0.5, 0.109], ["Si", 0.3333, 0.8333, 0.109], ["Si", 0.1667, 1.0, 0.109], ["Si", 0.3333, 0.3333, 0.109], ["Si", 0.5, 0.6667, 0.109], ["Si", 0.5, 0.1667, 0.109], ["Si", 0.6667, 0.5, 0.109], ["Si", 0.8333, 0.8333, 0.109], ["Si", 0.6667, 1.0, 0.109], ["Si", 0.8333, 0.3333, 0.109], ["Si", 0.0, 0.6667, 0.109], ["Si", 0.0, 0.1667, 0.109], ["C", 0.1667, 0.6667, 0.1227], ["C", 0.3333, 0.0, 0.1227], ["C", 0.1667, 0.1667, 0.1227], ["C", 0.3333, 0.5, 0.1227], ["C", 0.5, 0.8333, 0.1227], ["C", 0.5, 0.3333, 0.1227], ["C", 0.6667, 0.6667, 0.1227], ["C", 0.8333, 0.0, 0.1227], ["C", 0.6667, 0.1667, 0.1227], ["C", 0.8333, 0.5, 0.1227], ["C", 0.0, 0.8333, 0.1227], ["C", 0.0, 0.3333, 0.1227], ["Si", 0.1667, 0.6667, 0.1636], ["Si", 0.3333, 0.0, 0.1636], ["Si", 0.1667, 0.1667, 0.1636], ["Si", 0.3333, 0.5, 0.1636], ["Si", 0.5, 0.8333, 0.1636], ["Si", 0.5, 0.3333, 0.1636], ["Si", 0.6667, 0.6667, 0.1636], ["Si", 0.8333, 0.0, 0.1636], ["Si", 0.6667, 0.1667, 0.1636], ["Si", 0.8333, 0.5, 0.1636], ["Si", 0.0, 0.8333, 0.1636], ["Si", 0.0, 0.3333, 0.1636], ["C", 1.0, 0.5, 0.1771], ["C", 0.1667, 0.8333, 0.1771], ["C", 0.0, 0.0, 0.1771], ["C", 0.1667, 0.3333, 0.1771], ["C", 0.3333, 0.6667, 0.1771], ["C", 0.3333, 0.1667, 0.1771], ["C", 0.5, 0.5, 0.1771], ["C", 0.6667, 0.8333, 0.1771], ["C", 0.5, 1.0, 0.1771], ["C", 0.6667, 0.3333, 0.1771], ["C", 0.8333, 0.6667, 0.1771], ["C", 0.8333, 0.1667, 0.1771], ["Si", 1.0, 0.5, 0.2181], ["Si", 0.1667, 0.8333, 0.2181], ["Si", 0.0, 0.0, 0.2181], ["Si", 0.1667, 0.3333, 0.2181], ["Si", 0.3333, 0.6667, 0.2181], ["Si", 0.3333, 0.1667, 0.2181], ["Si", 0.5, 0.5, 0.2181], ["Si", 0.6667, 0.8333, 0.2181], ["Si", 0.5, 1.0, 0.2181], ["Si", 0.6667, 0.3333, 0.2181], ["Si", 0.8333, 0.6667, 0.2181], ["Si", 0.8333, 0.1667, 0.2181], ["C", 0.1667, 0.6667, 0.2317], ["C", 0.3333, 0.0, 0.2317], ["C", 0.1667, 0.1667, 0.2317], ["C", 0.3333, 0.5, 0.2317], ["C", 0.5, 0.8333, 0.2317], ["C", 0.5, 0.3333, 0.2317], ["C", 0.6667, 0.6667, 0.2317], ["C", 0.8333, 0.0, 0.2317], ["C", 0.6667, 0.1667, 0.2317], ["C", 0.8333, 0.5, 0.2317], ["C", 0.0, 0.8333, 0.2317], ["C", 0.0, 0.3333, 0.2317], ["H", 0.1667, 0.6667, 0.2549], ["H", 0.3333, 0.0, 0.2549], ["H", 0.1667, 0.1667, 0.2549], ["H", 0.3333, 0.5, 0.2549], ["H", 0.5, 0.8333, 0.2549], ["H", 0.5, 0.3333, 0.2549], ["H", 0.6667, 0.6667, 0.2549], ["H", 0.8333, 0.0, 0.2549], ["H", 0.6667, 0.1667, 0.2549], ["H", 0.8333, 0.5, 0.2549], ["H", 0.0, 0.8333, 0.2549], ["H", 0.0, 0.3333, 0.2549], ["Ga", 0.1748, 0.5003, 0.6463], ["Sc", 0.9952, 0.8007, 0.6563], ["Sc", 0.2394, 0.2928, 0.8191], ["O", 0.7842, 0.274, 0.6923], ["Ga", 0.681, 0.0237, 0.9454], ["O", 0.3062, 0.5807, 0.6828], ["Sc", 0.1639, 0.541, 0.7681], ["Sc", 0.2799, 0.3846, 0.8812], ["Ga", 0.68, 0.6203, 0.8195], ["Sc", 0.2565, 0.0062, 0.7756], ["O", 0.6806, 0.852, 0.9634], ["O", 0.0154, 0.6605, 0.6821], ["O", 0.1716, 0.3402, 0.6285], ["O", 0.7273, 0.0106, 0.7882], ["O", 0.5011, 0.5007, 0.8051], ["O", 0.313, 0.2173, 0.7822], ["Sc", 0.861, 0.4538, 0.6627], ["O", 0.2746, 0.6913, 0.9127], ["O", 0.6678, 0.9591, 0.6796], ["O", 0.4983, 0.9837, 0.9614], ["O", 0.7552, 0.6821, 0.8572], ["O", 0.6602, 0.8299, 0.6295], ["O", 0.3373, 0.1642, 0.6297], ["O", 0.854, 0.9974, 0.8545], ["Sc", 0.004, 0.9987, 0.711], ["O", 0.0288, 0.0493, 0.9015], ["Ga", 0.3933, 0.9013, 0.7335], ["O", 0.2626, 0.7173, 0.7422], ["Sc", 0.1068, 0.1906, 0.7614], ["O", 0.0865, 0.8239, 0.7951], ["O", 0.0562, 0.8604, 0.8662], ["O", 0.3436, 0.0441, 0.7337], ["O", 0.1031, 0.3329, 0.9085], ["Sc", 0.3402, 0.9851, 0.6553], ["Sc", 0.8258, 0.9998, 0.6524], ["O", 0.1712, 0.831, 0.9639], ["Ga", 0.8966, 0.8818, 0.8775], ["O", 0.4664, 0.5459, 0.8873], ["Sc", 0.5009, 0.7709, 0.6633], ["O", 0.4975, 0.4962, 0.964], ["O", 0.332, 0.6631, 0.6291], ["Ga", 0.6506, 0.5971, 0.8915], ["O", 0.0859, 0.6292, 0.8492], ["Ga", 0.4051, 0.4952, 0.6998], ["O", 0.063, 0.4464, 0.7329], ["O", 0.3108, 0.2492, 0.9117], ["O", 0.8559, 0.6101, 0.7536], ["Ga", 0.6133, 0.0971, 0.7781], ["O", 0.8406, 0.1602, 0.629], ["O", 0.8034, 0.5476, 0.8137], ["Ga", 0.8322, 0.8309, 0.9472], ["Ga", 0.3149, 0.8403, 0.9401], ["Ga", 0.4254, 0.4172, 0.7697], ["O", 0.9922, 0.5599, 0.9123], ["Ga", 0.8568, 0.998, 0.815], ["O", 0.8193, 0.8091, 0.8037], ["Sc", 0.1533, 0.6182, 0.7034], ["O", 0.9879, 0.492, 0.9659], ["O", 0.0138, 0.504, 0.6274], ["O", 0.9899, 0.9951, 0.9637], ["O", 0.0438, 0.4347, 0.6763], ["O", 0.7335, 0.0588, 0.9089], ["Ga", 0.744, 0.9585, 0.7498], ["O", 0.9168, 0.1148, 0.7365], ["Sc", 0.9043, 0.1706, 0.8847], ["Sc", 0.54, 0.3688, 0.655], ["O", 0.8347, 0.6729, 0.9644], ["O", 0.2429, 0.4101, 0.7755], ["Sc", 0.9853, 0.7219, 0.8306], ["O", 0.6929, 0.2851, 0.7719], ["Sc", 0.8339, 0.5051, 0.9397], ["O", 0.4893, 0.9857, 0.63], ["O", 0.2732, 0.933, 0.9076], ["O", 0.9999, 0.1391, 0.6795], ["Sc", 0.2189, 0.0623, 0.886], ["O", 0.1602, 0.3456, 0.9647], ["O", 0.3186, 0.1786, 0.9642], ["O", 0.7053, 0.4891, 0.6819], ["O", 0.8902, 0.2898, 0.8551], ["O", 0.0615, 0.9699, 0.7533], ["O", 0.4222, 0.9718, 0.7818], ["Sc", 0.4878, 0.3424, 0.9402], ["O", 0.3112, 0.6665, 0.9646], ["Sc", 0.1366, 0.7226, 0.8891], ["O", 0.3519, 0.3266, 0.6791], ["Sc", 0.7286, 0.6479, 0.7091], ["O", 0.2719, 0.2169, 0.8549], ["Ga", 0.3264, 0.1597, 0.7053], ["O", 0.1727, 0.0122, 0.6797], ["O", 0.0387, 0.1386, 0.8037], ["Sc", 0.1358, 0.1854, 0.9378], ["O", 0.6847, 0.3436, 0.63], ["O", 0.0045, 0.9965, 0.6295], ["O", 0.7914, 0.7744, 0.9098], ["O", 0.5721, 0.6611, 0.6883], ["O", 0.4757, 0.1683, 0.6806], ["Ga", 0.9191, 0.7927, 0.7697], ["Sc", 0.1722, 0.1791, 0.6532], ["O", 0.1945, 0.4211, 0.8425], ["Sc", 0.6075, 0.0913, 0.6946], ["O", 0.8309, 0.1663, 0.9654], ["Ga", 0.0319, 0.4425, 0.837], ["O", 0.0027, 0.4727, 0.7964], ["O", 0.1718, 0.8449, 0.6292], ["O", 0.4942, 0.4838, 0.7339], ["O", 0.6588, 0.3379, 0.9639], ["O", 0.6008, 0.0037, 0.7373], ["O", 0.4998, 0.4922, 0.629], ["O", 0.7791, 0.8136, 0.7417], ["O", 0.8719, 0.8343, 0.6852], ["Ga", 0.8318, 0.4667, 0.7806], ["O", 0.6646, 0.4614, 0.9133], ["Sc", 0.143, 0.5093, 0.9366], ["Sc", 0.9595, 0.2761, 0.7051], ["O", 0.3861, 0.8759, 0.6898], ["O", 0.8515, 0.6625, 0.629], ["O", 0.1993, 0.2058, 0.7237]]}, "definitions": "The barrier for holes is the channel's valence edge less the insulator's, and that for electrons is the insulator's conduction edge less the channel's. By our own rule, the glass's valence edge passes over one filled level for every 20 anions, which in oxides usually puts it 0.2 to 0.7 eV under the highest, and with nitrogen can put it further. Its conduction edge passes over up to as many empty levels that are spread over fewer than ten atoms.", "run_times": ["r²SCAN and HSE06 on the channel's crystal (8 atoms): 8 s on 16 vCPUs (Intel Xeon).", "melt, quench and vibrations of the glass with PET-MAD, 6 runs (115 atoms): 1,354 to 2,599 s each on 4 vCPUs (AMD EPYC, Intel Xeon).", "r²SCAN relaxation of the glass in the DFT code, 6 runs (115 atoms): 100 to 635 s each on 16 vCPUs (AMD EPYC, Intel Xeon).", "levels of the glass in the DFT code, once with HSE06 and twice with dielectric-dependent PBE0, 6 runs (115 atoms): 388 to 642 s each on 16 vCPUs (AMD EPYC).", "melt and quench of the insulator on the channel with PET-MAD, 10 runs (285 atoms): 927 to 1,971 s each on 16 vCPUs (AMD EPYC, Intel Xeon).", "r²SCAN relaxation of the stack in the DFT code, 10 runs (381 atoms): 204 to 330 s each on 16 vCPUs (AMD EPYC, Intel Xeon)."]}